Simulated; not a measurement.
{"formula": "NaV(SO4)2", "space_group": "R-3", "property": "relaxed structure and formation energy", "method": {"name": "r²SCAN+U (U = 1 eV on V)", "program": "dft", "known_error": "On oxides and halides with a U in our tests, it missed measured formation enthalpies by 0.03 eV per atom and volumes by 1% on average. Its competing phases and elements may have used any of our builds. Put on one zero, their energies agreed within 0.13 meV per atom in nine of ten, but about one magnetic run in fifty ended in another state."}, "notes": ["A learned potential took the relaxation's first steps, and DFT finished it. No distortion of lower symmetry was looked for, except any that an order of spins or orbitals brings, so the crystal may be unstable against one.", "The hull is built from a list of measured and predicted phases of these elements, in the same method. Most of those were relaxed by a learned potential and then loosely by DFT, which in a few left the potential's cell as it was.", "The energies of the metals with a U, and of O₂, F₂ and Cl₂, each have a shift that is fitted to measured formation enthalpies.", "A label such as O1 counts that element's sites, in the structure's order.", "The formation energy is relative to bcc Na, V's fitted energy, orthorhombic S₈ and O₂'s fitted energy.", "In our tests on oxides, the gap in r²SCAN with a U missed measured ones by 0.5 eV on average, and was about as often too wide as too narrow.", "r²SCAN+U can choose the wrong magnetic order, or give one to a crystal that really has none."], "caution": "Some of these results are doubtful; see the notes after them.", "values": {"formation_energy_eV_per_atom": -1.916, "energy_above_hull_meV_per_atom": 18, "band_gap_eV": 1.72, "gap_is_direct": false, "least_direct_gap_eV": 1.83, "density_g_per_cm3": 3.09, "volume_Å3_per_atom": 11.91, "magnetic_order": "ferromagnetic", "kind_of_order_is_decided_in_this_method": false, "net_moment_μB_per_formula_unit": 2.0, "dimensions_of_bonding": 3, "is_polar": false, "nearest_neighbours_Å": {"S–O": 1.45, "V–O": 2.01, "Na–O": 2.79}, "neighbours": {"Na": "12 O (6 at 2.79 and 6 at 3.02 Å) [distorted NaO₁₂ cuboctahedron]", "V": "6 O at 2.01 Å [VO₆ octahedron]", "S": "4 O (1 at 1.45 and 3 at 1.49 Å)", "O1": "1 S at 1.45 Å and 3 Na at 2.79 Å", "O2": "1 S at 1.49 Å, 1 V at 2.01 Å (S–O–V 134°) and 1 Na at 3.02 Å"}, "shortest_distances_of_other_pairs_Å": {"Na–S": 3.37}, "lowest_mixture_of_other_formulas": [{"formula": "Na3V(SO4)3", "space_group": "P-1", "share_of_atoms": 0.528, "formation_energy_eV_per_atom": -1.98, "structure_is_from": "the Materials Project"}, {"formula": "V2(SO4)3", "space_group": "P2_1/c", "share_of_atoms": 0.472, "formation_energy_eV_per_atom": -1.86, "structure_is_from": "the Materials Project"}], "energy_above_that_mixture_meV_per_atom": 8}, "measured": ["Measured on NaVS2O8 (C2/m): volume 12.30 Å³/atom (293 K, diffraction)."], "structure": {"cell": {"a": 4.751, "c": 21.936}, "sites": [["Na", "3a", 0, 0, 0], ["V", "3b", 0, 0, 0.5], ["S", "6c", 0, 0, 0.2444], ["O", "6c", 0, 0, 0.3104], ["O", "18f", 0.0212, 0.3048, 0.2212]], "relaxed_in": "r²SCAN+U (U = 1 eV on V)", "before_relaxation": {"source": "a calculated one from the Alexandria database", "space_group": "R-3", "cell": {"a": 4.819, "c": 23.087}, "sites": [["Na", "3a", 0, 0, 0], ["V", "3b", 0, 0, 0.5], ["S", "6c", 0, 0, 0.2419], ["O", "6c", 0, 0, 0.3051], ["O", "18f", 0.0254, 0.3044, 0.2197]]}}, "notes_on_the_results": {"notes": ["The lowest orders that were compared lie within 1 meV per magnetic atom of each other, so in this method the crystal would order only below about 10 K, if at all, unless other pairs of spins couple more strongly.", "Through its 12 O, Na shares edges with 6 Na and 6 S, and corners with 6 V. Through its 6 O, V shares corners with 6 Na and 6 S. Through its 4 O, S shares edges with 3 Na, and corners with 3 V.", "The crystal lies 18 meV per atom above another structure of this formula, a measured one (COD 1559539) in space group C2/m. That structure has a formation energy of −1.934 eV per atom and 12.3 Å³ per atom, and is listed with 12 atoms in its primitive cell. On its own mesh of k-points, that structure's gap is 1.2 eV in r²SCAN+U (a full calculation may find another magnetic order, and a gap that differs by about 1 eV).", "The magnetic order is undecided, since the lowest states are too close to rank with confidence.", "Occupations of the d shells' natural orbitals, out of 1 for each spin, with U = 1 eV on V: V, majority 0.99 × 2, 0.22 × 2, 0.14 and minority 0.19 × 2, 0.10, 0.06 × 2.", "The electrons with a U may settle in several states, and this is the lowest that a search found in this cell.", "The band gap is indirect, from the zone-boundary point k = (0, 0.5, 1) to Γ. Both edges of the gap belong to the majority spin. The least direct gap within one spin lies at the zone-boundary point k = (0, 0.5, 1). Here k is in the reciprocal axes of the conventional cell."]}, "run_times": {"relaxation_and_ground_state": ["The learned potential PET-OMat, first guess at the structure, which DFT may not use (12 atoms): 9 s on 4 vCPUs (Intel Xeon).", "r²SCAN+U single point, 10 runs: from 6 s (12 atoms, 49 k-points, light settings) to 12 s (12 atoms, 64 k-points, spin-polarised) on 4 vCPUs (Intel Xeon), summing to 87 s.", "r²SCAN+U single point, 2 runs (24 atoms, spin-polarised, light settings): 8 s (24 k-points) and 9 s (32 k-points) on 16 vCPUs (Intel Xeon).", "r²SCAN+U search for the lowest filling of the orbitals, 2 runs (12 atoms, 25 k-points, spin-polarised, light settings): 6 to 23 s each on 4 vCPUs (Intel Xeon).", "r²SCAN+U relaxation, 3 runs (spin-polarised): from 8 s (12 atoms, 64 k-points, 9 steps) to 22 s (12 atoms, 256 k-points, 2 steps) on 16 vCPUs (Intel Xeon), summing to 42 s.", "r²SCAN+U single point with band energies, 2 runs (12 atoms, 256 k-points, spin-polarised): 8 s (bands at 26 k-points) and 12 s (bands at 69 k-points) on 16 vCPUs (Intel Xeon).", "Together these used 29 vCPU-minutes."]}}